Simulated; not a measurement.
{"property": "capture of carriers at a defect's level", "host": "β-Ga₂O₃", "formula": "Ga2O3", "space_group": "C2/m", "defect": "vanadium (V, which isn't a vacancy) on a site of Ga", "symbol": "V_Ga", "level": "(+1/0)", "lies_on": "site 2 of Ga's 2 kinds (6 O at a mean 2.00 Å in the crystal)", "series": ["Capture at the levels of V_Ga in β-Ga₂O₃", "Capture at the (+1/0) level of V_Ga in β-Ga₂O₃, alone and with a neighbouring defect", "Capture at the (+1/0) level of defects on a site of Ga in β-Ga₂O₃", "Capture at the (+1/0) level of V on a cation's site, in several hosts"], "method": "Every value is calculated by DFT, and not measured, in our plane-wave PAW DFT code. Each is under its method's name: the screened hybrid HSE06; DD-r²SCAN, which is r²SCAN with a share of 1/ε∞ = 0.265 of unscreened exact exchange; the middle-range hybrid HISS; or plain r²SCAN, whose gap is too narrow. The cell has 170 sites, on r²SCAN's lattice, with one mean-value k-point and smooth cutoffs centred on 510 eV (HSE06 and HISS) and 540 eV (DD-r²SCAN and r²SCAN). Each charge's start came from a search of many sites, shapes and spins in r²SCAN and HSE06. HSE06 relaxed those starts. To find two states that a downhill path joins, one charge's structure is then given the other charge and relaxed. Each method relaxed both states at those spins, and followed each along the line through the minima, with closed shells kept unpolarised. Lower electronic states were searched for at both minima's structures, and not at the other points. The points take a looser SCF tolerance than the default, which moved a test's energy by under 0.2 meV. Where the carrier leaves its orbital on the defect, the difference of the two curves is extended as a straight line. Levels have Kumagai and Oba's correction (Phys. Rev. B 89, 195205), and count from that method's own band edges. The ions beyond the cell are added, as a second vibration that a point charge displaces, to the relaxation energies, Huang–Rhys factors, light, barriers and cross-sections. Cross-sections follow Alkauskas, Yan and Van de Walle (Phys. Rev. B 90, 075202), on each method's anharmonic curves. All take HSE06's electron–phonon coupling with the bands within 26 meV of the edge, uncorrected for the cell's charge, and a point charge's Sommerfeld factor at HSE06's harmonic mean mass. That analysis is by our own code. There is no spin–orbit coupling, dispersion term, vibrational entropy or narrowing of the gap by vibrations.", "lab_check": {"result": "This kind missed most of the marks that were set before it was compared with measurements. Only its levels passed. The figures are HSE06's, mostly for Si, Ge and GaN, and no gate oxide or silicon nitride was checked.", "levels": "Passed in HSE06 and DD-r²SCAN, and missed in the other two. 55 of 57 were found, and missed by 0.13 eV on average (10% of the gap), and by up to 0.67. DD-r²SCAN's missed by 0.13, HISS's by 0.18 and r²SCAN's by 0.28. Differences within a host missed by 0.14 eV, which is 90% of their mean size, though those over 0.2 eV had the right sign in 93% of pairs. The only three in oxides (Ga₂O₃ and ZnO) were all about 0.4 eV too shallow (34 to 71% of their depth). HSE06's gaps of GaN and AlN are 8% too narrow, and the other hybrids' 5 to 16% too wide. Oxides' gaps may be further off.", "relaxation_energies": "Missed. 20 were too large by 0.17 eV on average (53% of the measured mean), as an offset and not a factor, and the other hybrids' were larger still. In GaN about 0.07 eV of that comes from how the measured ones are defined. Changes within a host were good to 28%, and those over 0.1 eV had the right sign in 96% of pairs. Ten phonon energies were 37% too low, largely as they leave out the ions beyond the cell.", "light": "Missed. All 16 energies were too low, by 0.45 eV on average (17%; DD-r²SCAN's missed by 12% and HISS's by 11%) and by up to 1.3 in ZnO, though changes over 0.2 eV within a host all had the right sign. Ten widths in GaN were within 11% on average, but their order was unreliable.", "cross_sections": "Missed badly. 30 of 44 got a value. The 16 that release under three times their relaxation energy were off by a median factor of 10, and by up to 10⁵. The other 14 were off by a median factor of about 6,000, and by up to 10¹⁰ or more, nearly all too low, as were all 7 at attractive centres.", "barriers": "Missed. The cross-sections' own had a value for only 11, which missed by 0.02 eV on average, or as much as their size. Of the 16 classical barriers on the curves, 8 were under 0.1 eV, and the rest were 0.12 to 2.3 eV. So a high barrier or a small cross-section here doesn't show that the real capture is slow."}, "known_error": "A random sample, of 69 levels of 25 defects, was repeated in HSE06 in a cell about twice as large, at one k-point. In gaps over 2 eV the levels moved by 0.3% of the gap on average, the relaxation energies by 1.5% of their mean and the barriers by 5% of theirs. In narrower gaps those were 1.3%, 7% and 27%, the last mostly in a few cases. Cross-sections typically moved under twofold, but at worst by over 10⁵ (in Ge). By the later, fuller set of those repeats, about one in nine distances between the minima, and one in seven Huang–Rhys factors, moved by 10% or more. Searching 26 crossings in all coordinates changed their barriers by about 20% of their mean, and lowered 5 by over 0.1 eV. In a small cell, VASP's HSE06 repeated 172 sums of the two relaxation energies to 0.3% of their mean in the wider gaps, and to 0.5% in the narrower. In one more it ended in another electronic state, and was 55% higher. A barrier that rests on an extended curve is rough. Searching 47 defects again, with three times the random moves, found a state that was over 0.1 eV lower at 5 of their 154 stable charges (3%), all in oxides.", "definitions": "Q is the mass-weighted distance along the straight line from the higher charge's minimum (x = 0) to the lower's (x = 1). A charge's relaxation energy is its energy at the other's structure above its own minimum. Its phonon energy is from the cell's curvature along Q about that minimum, and its Huang–Rhys factor counts the phonons in its relaxation. A barrier on the curves is the least classical energy at which the two states meet, with the carrier at its band's edge. Tunnelling or a crossing off the line can make a real activation energy far lower, and a repulsive centre's field adds to it. Marcus's is (released − λ)²/4λ, for the mean relaxation energy λ, where the two are within twofold. A capture is inverted if it releases more than the final charge's relaxation energy. Light's energies are vertical ones, between the level and that band's edge. They're given where they lie in the gap and both charges keep the carrier on the defect, and don't show that it glows. A width is at half height, for a Gaussian. It takes one vibration along the line for all those in the cell, and so is narrower than they would give wherever soft and stiff ones both take part. A cross-section is for direct capture by many phonons alone, into one final structure, and is the coefficient over √(3kT/m), with the density-of-states mass. It leaves out capture through excited or hydrogen-like states, other vibrations, Auger capture and light, so a real one can be far larger. The carrier is taken to be in its band, though many oxides trap holes by themselves. A host's atom between the sites, with an empty site beside it, has sometimes just swung aside by about 1 Å, with its bonds whole. A small v is a vacancy.", "notes_with_values_in_HSE06_unless_they_name_another_method": ["In this host HSE06 traps a hole with no defect, about 0.24 eV from its band's edge. So a defect binds one only by as much as its level is deeper than that."], "band_gap_eV": {"HSE06": 4.21, "DD-r²SCAN": 5.54, "HISS": 5.39, "r²SCAN": 3.02}, "level_above_valence_band_eV": {"HSE06": 2.36, "DD-r²SCAN": 2.69, "HISS": 2.54, "r²SCAN": 1.88}, "distance_between_the_minima_u½Å": {"HSE06": 1.4, "DD-r²SCAN": 1.43, "HISS": 1.46, "r²SCAN": 1.34}, "longest_move_of_an_atom_Å": {"HSE06": 0.11, "DD-r²SCAN": 0.12, "HISS": 0.13, "r²SCAN": 0.1}, "part_of_each_relaxation_energy_from_ions_beyond_the_cell_eV": 0.3, "states": [{"charge": 1, "net_spin_μB": 1, "structure_in_HSE06": "One V lies on a 6-fold site of Ga, with 6 O at 1.86 to 2.07 Å.", "relaxation_energy_eV": {"HSE06": 0.99, "DD-r²SCAN": 1.06, "HISS": 1.1, "r²SCAN": 0.88}, "phonon_energy_meV": {"HSE06": 56, "DD-r²SCAN": 58, "HISS": 58, "r²SCAN": 54}, "Huang_Rhys_factor": {"HSE06": 16.0, "DD-r²SCAN": 17.0, "HISS": 18.0, "r²SCAN": 15.0}}, {"charge": 0, "net_spin_μB": 2, "structure_in_HSE06": "One V lies on a 6-fold site of Ga, with 6 O at 1.95 to 2.09 Å.", "relaxation_energy_eV": {"HSE06": 1.02, "DD-r²SCAN": 1.09, "HISS": 1.13, "r²SCAN": 0.9}, "phonon_energy_meV": {"HSE06": 54, "DD-r²SCAN": 55, "HISS": 56, "r²SCAN": 52}, "Huang_Rhys_factor": {"HSE06": 17.0, "DD-r²SCAN": 18.0, "HISS": 19.0, "r²SCAN": 15.0}}], "electron_capture": {"reaction": "V_Ga(+1) + e⁻ → V_Ga(0)", "centre": "attractive", "energy_released_eV": {"HSE06": 1.85, "DD-r²SCAN": 2.85, "HISS": 2.85, "r²SCAN": 1.14}, "barrier_rests_on_an_extended_curve_in": "r²SCAN", "barrier_on_the_curves_eV": {"r²SCAN": 0.02}, "Marcus's_barrier_eV": {"HSE06": 0.18, "DD-r²SCAN": 0.73, "HISS": 0.68, "r²SCAN": 0.02}, "emitted_light_eV": {"HSE06": 0.83, "DD-r²SCAN": 1.76, "HISS": 1.72, "r²SCAN": 0.24}, "its_width_at_0_K_eV": {"HSE06": 0.6, "DD-r²SCAN": 0.63, "HISS": 0.64}, "absorbed_light_that_frees_the_carrier_eV": {"HSE06": 2.84, "DD-r²SCAN": 3.9, "HISS": 3.95, "r²SCAN": 2.02}, "doubts_on_the_cross_section": "The coupling along the line is very weak, as it is where symmetry forbids it, so other vibrations, or a band just past the edge, may carry the capture. With the coupling at V_Ga(+1) instead, HSE06 gives 3.4e-21 cm². An attractive centre often captures much faster through its hydrogen-like states.", "direct_multiphonon_cross_section_at_300_K_cm²": {"HSE06": 1.6e-22, "DD-r²SCAN": "under 1e-24", "HISS": "under 1e-24", "r²SCAN": 3.7e-21}, "in_HSE06": {"coupling_eV_per_u½Å": 0.0, "coupling_taken_at": "V_Ga(0)", "Sommerfeld_factor_at_300_K": 7.7, "coefficient_at_300_K_cm³_per_s": 3.7e-15, "cross_section_cm²": {"150 K": 2.1e-22, "450 K": 1.9e-22}, "its_activation_energy_near_300_K_eV": 0.0}}, "hole_capture": {"reaction": "V_Ga(0) + h⁺ → V_Ga(+1)", "centre": "neutral", "energy_released_eV": {"HSE06": 2.36, "DD-r²SCAN": 2.69, "HISS": 2.54, "r²SCAN": 1.88}, "Marcus's_barrier_eV": {"HSE06": 0.46, "DD-r²SCAN": 0.61, "HISS": 0.46, "r²SCAN": 0.27}, "emitted_light_eV": {"HSE06": 1.37, "DD-r²SCAN": 1.64, "HISS": 1.44, "r²SCAN": 1.0}, "its_width_at_0_K_eV": {"HSE06": 0.57, "DD-r²SCAN": 0.59, "HISS": 0.6, "r²SCAN": 0.54}, "absorbed_light_that_frees_the_carrier_eV": {"HSE06": 3.37, "DD-r²SCAN": 3.78, "HISS": 3.67, "r²SCAN": 2.78}, "doubts_on_the_cross_section": "The coupling along the line is very weak, as it is where symmetry forbids it, so other vibrations, or a band just past the edge, may carry the capture.", "direct_multiphonon_cross_section_at_300_K_cm²": {"HSE06": 1.4e-22, "DD-r²SCAN": 6.3e-24, "HISS": 1.2e-22, "r²SCAN": 5.5e-21}, "its_range_among_the_hybrids_in_decades": 1.3, "in_HSE06": {"coupling_eV_per_u½Å": 0.0005, "coupling_taken_at": "V_Ga(+1)", "Sommerfeld_factor_at_300_K": 1.0, "coefficient_at_300_K_cm³_per_s": 8.5e-16, "cross_section_cm²": {"150 K": 6.9e-23, "450 K": 4.7e-22}, "its_activation_energy_near_300_K_eV": 0.06}}, "agreement_between_methods": {"the_level_lies": {"in the gap's upper half": "HSE06 and r²SCAN", "in the gap's lower half": "DD-r²SCAN and HISS"}, "the_lower_barrier_on_the_curves_is": {"the electron's": "HSE06 and r²SCAN", "neither, within 0.05 eV or both too high": "DD-r²SCAN", "the hole's": "HISS"}, "the_electron's_capture_is": {"inverted": "HSE06, DD-r²SCAN, HISS and r²SCAN"}, "the_hole's_capture_is": {"inverted": "HSE06, DD-r²SCAN, HISS and r²SCAN"}, "range_of_λ_among_the_hybrids_as_percent_of_its_mean": 10}, "atoms_in_HSE06": {"orbital_that_takes_the_carrier": "By Löwdin's projections at x = 0.5 and one k-point, which can make like atoms differ, it has 81% on V1 (mostly d), and 0% on the half of the atoms that is furthest from the defect.", "bonds_and_near_distances_that_change_most_Å_from_+1_to_0": ["O2–V1 1.871 → 1.982", "O3–V1 1.871 → 1.982", "O4–V1 1.944 → 2.032", "O1–V1 1.864 → 1.945", "Ga1–O2 2.016 → 1.938", "O3–Ga2 2.015 → 1.938"], "columns": "atom | place at x = 0, in Å from the defect's middle | move to x = 1, in Å | moments at x = 0 and 1, in μB | Bader charges likewise", "nearest_atoms": ["V1 | 0.00 0.00 0.00 | -0.01 0.00 0.04 | 0.95 1.80 | 2.31 2.01", "O1 | -1.84 0.00 -0.27 | -0.07 0.00 -0.04 | -0.02 0.01 | -1.26 -1.32", "O2 | 0.30 1.46 -1.13 | 0.05 0.08 -0.02 | 0.01 0.03 | -1.25 -1.33", "O3 | 0.30 -1.46 -1.13 | 0.05 -0.08 -0.02 | 0.01 0.03 | -1.25 -1.33", "O4 | 1.84 0.00 0.64 | 0.07 0.00 0.09 | -0.01 0.01 | -1.31 -1.35", "O5 | -0.16 -1.51 1.41 | 0.01 -0.04 0.03 | 0.01 0.02 | -1.33 -1.35", "O6 | -0.16 1.51 1.41 | 0.01 0.04 0.03 | 0.01 0.02 | -1.33 -1.35", "Ga1 | 0.00 3.07 0.05 | 0.01 -0.02 -0.03 | 0.01 0.01 | 2.05 2.05", "Ga2 | 0.01 -3.07 0.05 | 0.01 0.02 -0.03 | 0.01 0.01 | 2.05 2.05"]}, "curves_in_HSE06": {"columns": "x | Q in u½Å | the cell's energy in eV above its own minimum, of V_Ga(+1) | of V_Ga(0). Brackets mark a point that the curve leaves out, as one charge's electrons are changing their state there or before it, and a dash one that wasn't obtained.", "points": ["-1.76 | -2.46 | 2.616 | –", "-1.32 | -1.84 | 1.414 | (3.623)", "-0.88 | -1.23 | 0.613 | 2.653", "-0.44 | -0.62 | 0.148 | 1.525", "0.00 | 0.00 | 0.000 | 0.719", "0.25 | 0.35 | 0.046 | 0.400", "0.50 | 0.70 | 0.179 | 0.176", "0.75 | 1.05 | 0.396 | 0.043", "1.00 | 1.40 | 0.693 | 0.000", "1.45 | 2.03 | 1.415 | 0.135", "1.95 | 2.72 | 2.485 | 0.592", "2.47 | 3.45 | 3.872 | 1.392", "3.02 | 4.22 | (4.932) | 2.592"]}, "host_crystal": {"primitive_cell_Å": ["0.0000 3.0398 0.0000", "-1.3888 0.0000 5.6410", "6.1283 -1.5199 0.0022"], "supercell_matrix": [[-2, -2, -1], [-4, 1, 0], [1, -1, -2]], "nearest_image_Å": 12.6, "means_over_directions_in_r²SCAN": {"optical_permittivity": 3.78, "static_permittivity": 11.0, "mean_longitudinal_optical_phonon_meV": 80}, "masses_of_one_band_and_valley_in_HSE06": {"electron": {"density_of_states": 0.27, "harmonic_mean": 0.27}, "hole": {"density_of_states": 3.7, "harmonic_mean": 3.6}}}, "run_times": ["HSE06 relaxation and search for lower electronic states in our DFT code, 3 runs (170 atoms): 33 to 57 s each on one H100.", "HSE06 in our DFT code: both charges' relaxations, the points of both curves, and the searches for lower electronic states (170 atoms): 330 s on one H100.", "HSE06 relaxation of the perfect supercell, and band edges in the primitive cell, in our DFT code (170 atoms): 19 s on one H200.", "HSE06 electron–phonon couplings with the band edges in our DFT code (170 atoms): 253 s on one H100.", "DD-r²SCAN in our DFT code: both charges' relaxations, the points of both curves, and the searches for lower electronic states (170 atoms): 497 s on one H100.", "DD-r²SCAN relaxation of the perfect supercell, and band edges in the primitive cell, in our DFT code (170 atoms): 17 s on one H200.", "HISS in our DFT code: both charges' relaxations, the points of both curves, and the searches for lower electronic states (170 atoms): 461 s on one H100.", "HISS relaxation of the perfect supercell, and band edges in the primitive cell, in our DFT code (170 atoms): 51 s on one H200.", "r²SCAN in our DFT code: both charges' relaxations, the points of both curves, and the searches for lower electronic states (170 atoms): 1,480 s on 32 vCPUs (AMD EPYC 9755).", "r²SCAN relaxation of the perfect supercell, and band edges in the primitive cell, in our DFT code (170 atoms): 20 s on 32 vCPUs (AMD EPYC)."]}